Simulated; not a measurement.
{"formula": "BaZnOS", "space_group": "P3m1", "property": "elastic stiffness", "method": {"name": "r²SCAN, from the stresses under strains of about 1% with the atoms relaxed, at 0 K", "program": "dft", "known_error": "In our tests of r²SCAN on semiconductors and insulators without moments, the bulk modulus was typically 6% from the measured one (167 crystals), and the shear modulus 4%, mostly too high (57)."}, "notes": ["The constants are the independent ones, in Voigt's notation, with x along a and y in the plane of a and b.", "The first three moduli are a polycrystal's, as Hill's means of Reuss's and Voigt's bounds, and they give the sound speeds and the Debye temperature. The hydrostatic bulk modulus is a single crystal's, in the limit of zero pressure. The minimum conductivity is Cahill's estimate of what vibrations alone would carry in the same solid fully disordered, at high temperature, and isn't the crystal's.", "An elastically stable crystal can still have unstable vibrations.", "The remaining notes are on the crystal's structure and ground state.", "The gap in r²SCAN is typically 20 to 30% too narrow, by our tests."], "values": {"bulk_modulus_GPa": 62.9, "shear_modulus_GPa": 24.3, "young_modulus_GPa": 64.5, "poisson_ratio": 0.33, "elastically_stable": true, "elastic_constants_GPa": {"C11": 101, "C12": 47.5, "C13": 44.9, "C33": 90.0, "C44": 28.8, "C14": -14.3}, "density_g_per_cm3": 4.86, "hydrostatic_bulk_modulus_GPa": 62.8, "bulk_modulus_bounds_GPa": [62.8, 63.1], "shear_modulus_bounds_GPa": [21.2, 27.3], "universal_anisotropy_index": 1.4, "bulk_over_shear_modulus": 2.59, "young_moduli_along_x_y_z_GPa": [57.6, 57.6, 62.9], "linear_compressibilities_along_x_y_z_per_TPa": [4.81, 4.81, 6.31], "longitudinal_sound_speed_km_per_s": 4.43, "transverse_sound_speed_km_per_s": 2.23, "mean_sound_speed_km_per_s": 2.51, "debye_temperature_K": 269, "minimum_lattice_thermal_conductivity_W_per_m_K": 0.64}, "structure": {"cell": {"a": 4.025, "c": 6.111}, "sites": [["Ba", "1a", 0, 0, 0], ["Zn", "1b", "1/3", "2/3", 0.4648], ["O", "1b", "1/3", "2/3", 0.1555], ["S", "1c", "2/3", "1/3", 0.5975]], "relaxed_in": "r²SCAN", "starting_structure": "a calculated one from the Alexandria database"}, "ground_state": {"method": "r²SCAN", "program": "dft", "energy_above_hull_meV_per_atom": 92, "magnetic_order": "none"}, "notes_on_the_results": {"notes": ["The remaining notes are on the crystal's structure and ground state.", "The crystal lies 92 meV per atom above another structure of this formula, a measured one (COD 4310117) in space group Cmcm."]}, "run_times": {"this_property": ["r²SCAN relaxation in a fixed cell for the elastic constants, 4 runs (4 atoms, 245 k-points, 4 steps): 24 to 25 s each on 4 vCPUs (Intel Xeon), summing to 97 s."]}}